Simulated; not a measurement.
{"material": "amorphous Al₇₁B₂₉ oxide", "nominal_atomic_percent": {"Al": 28.4, "B": 11.6, "O": 60.0}, "how_its_cells_were_made": "The learned potential PET-MAD-S 1.6 cooled 6 melts of about 100 atoms (starting temperature 3400 to 3700 K) at 93 to 100 K/ps, with its pressure corrected to DFT's, to 45% of their starting temperature, and then to 300 K in a few ps. VASP, in r²SCAN+rVV10 without spin, then relaxed each glass's atoms and volume at 0 K. Springs kept the hot anions from pairing. So fast a quench leaves more disorder than a real glass has, and the composition may really crystallise or unmix.", "cell": "Number 2 of 6. One cell's values scatter about the glass's.", "atoms_in_the_cell": {"Al": 29, "B": 11, "O": 60}, "structure": {"method": "A learned potential's quench, last relaxed in r²SCAN+rVV10 by our DFT code.", "cubic_cell_side_angstrom": 10.153, "positions_angstrom": {"Al": [[2.85, 6.85, 3.5], [6.34, 7.29, 6.83], [3.07, 0.95, 5.76], [0.72, 0.33, 0.46], [4.76, 0.87, 3.59], [7.51, 5.22, 5.41], [4.89, 0.48, 0.19], [4.18, 6.02, 9.02], [8.88, 7.56, 0.07], [3.04, 8.43, 0.52], [5.89, 7.6, 4.03], [6.09, 7.55, 0.01], [9.65, 2.9, 0.26], [7.17, 4.74, 0.8], [8.63, 9.15, 7.53], [0.45, 5.02, 5.01], [5.6, 0.27, 6.95], [9.15, 6.06, 7.66], [2.79, 4.26, 7.2], [1.71, 4.24, 2.11], [9.08, 3.68, 3.16], [8.52, 1.15, 2.84], [1.52, 1.47, 3.44], [7.91, 0.19, 0.24], [0.72, 8.69, 2.34], [6.91, 2.56, 8.89], [4.62, 5.4, 2.04], [1.04, 7.59, 5.65], [5.51, 2.94, 5.97]], "B": [[0.8, 2.42, 6.32], [9.45, 9.22, 4.72], [9.64, 1.63, 8.44], [0.31, 5.31, 10.06], [3.81, 8.46, 5.65], [6.28, 3.46, 3.36], [3.99, 2.53, 2.11], [2.36, 7.15, 8.01], [3.85, 3.34, 9.94], [6.69, 9.22, 2.67], [3.61, 1.31, 8.43]], "O": [[7.42, 8.73, 9.98], [10.06, 1.82, 7.1], [9.63, 9.01, 6.07], [7.45, 2.63, 3.2], [8.92, 0.33, 8.65], [6.33, 4.0, 4.8], [8.68, 2.69, 8.9], [7.48, 5.65, 7.14], [2.53, 2.68, 2.49], [4.62, 6.69, 3.3], [1.63, 7.98, 7.31], [4.89, 6.21, 0.51], [9.97, 2.16, 3.29], [8.66, 3.96, 1.36], [0.48, 4.58, 3.25], [0.17, 8.34, 4.01], [9.83, 8.92, 0.87], [10.08, 5.08, 8.77], [4.92, 7.65, 5.7], [1.2, 3.79, 6.36], [4.14, 3.85, 6.3], [3.89, 9.61, 6.37], [0.58, 1.73, 9.45], [2.92, 1.74, 7.38], [6.5, 1.18, 9.94], [3.08, 0.67, 4.02], [7.51, 6.38, 0.34], [0.92, 4.14, 0.52], [5.52, 7.06, 8.41], [1.08, 0.25, 2.26], [4.39, 1.17, 1.78], [2.98, 6.01, 7.46], [1.78, 6.15, 4.74], [4.18, 3.59, 1.1], [6.23, 4.6, 2.4], [8.89, 4.4, 4.8], [4.94, 2.75, 3.28], [2.28, 7.91, 2.09], [6.87, 9.12, 7.01], [9.02, 7.65, 8.39], [2.81, 7.23, 9.34], [6.96, 7.92, 2.57], [4.57, 0.33, 8.48], [2.27, 9.85, 10.1], [5.07, 1.29, 5.41], [9.11, 1.3, 1.05], [9.99, 6.28, 6.15], [4.8, 8.86, 0.52], [2.77, 8.25, 4.82], [7.24, 0.11, 2.01], [6.33, 2.04, 7.3], [7.08, 6.89, 5.1], [0.06, 6.43, 0.58], [1.42, 1.67, 5.32], [8.66, 10.11, 4.14], [6.33, 3.96, 9.65], [3.52, 4.28, 9.02], [3.72, 2.01, 9.65], [2.9, 5.41, 2.36], [5.69, 9.48, 3.65]]}}, "density": {"method": "The volume that VASP's r²SCAN+rVV10 gave after the learned potential's quench.", "known_error": "It was 4% from the measured density (root mean square) in 45 oxide glasses and dense films.", "g_per_cm3": 2.95}, "thermal_conductivity": {"method": "Calculated by the harmonic theory of Allen and Feldman, in r²SCAN+rVV10 without spin, by our plane-wave PAW DFT code. That relaxed the cell's atoms again at its volume, to 0.003 eV/Å, and found its force constants by perturbation theory, at 500 eV and Γ. They were interpolated to 4×4×4 wavevectors, with the long-ranged forces of the Born charges. A mode's diffusivity sums its couplings to the others by the heat flux, and we gave that sum's delta function a Gaussian's standard deviation of 1.7 meV, which is four spacings of the lower half of the modes. The modes have Bose–Einstein statistics, and the structure is frozen at every temperature. Anharmonicity, the long free paths of sound waves, any electrons' heat and a film's interfaces are left out.", "known_error": "It usually reads low, and it failed its check on films. For about 55 bulk oxide glasses at room temperature, it gave a median 0.8 of the measured value, and 0.65 to 1.1 for eight in ten. About a quarter of those were measured as diffusivities, which we multiplied by our own heat capacities. For 19 oxide and nitride films the median was 0.8 too, but that range was 0.5 to 1.6, and it predicted the changes between one laboratory's films no better than assuming none. In–Zn and In–Ga–Zn oxides read 0.45 to 0.75, and no oxide of Hf or Zr could be checked. Other temperatures are nearly unchecked, and the cold values can be much lower still, as Si₃N₄'s was at 100 K.", "at_300_k_w_per_m_k": 1.29, "along_x_y_and_z_at_300_k_w_per_m_k": [1.22, 1.26, 1.38], "by_temperature_w_per_m_k": {"100 K": 0.489, "150 K": 0.774, "200 K": 0.996, "250 K": 1.16, "300 K": 1.29, "400 K": 1.45, "500 K": 1.54, "600 K": 1.6}}, "dielectric_response": {"method": "Perturbation theory in r²SCAN+rVV10 by our DFT code, on a shifted 2×2×2 mesh, with the ions' part from the harmonic modes at Γ. One soft mode can dominate that part in a cell.", "known_error": "These weren't themselves checked against measurements. In 356 oxide cells both constants were a median 2% above those of a method in VASP, whose static constant erred by about 25% against measured oxides. That one was 1.6 to 1.8 times too high for five of nine films with much La or Zr, and only 0.4 to 0.6 of the four highest measured constants, those of Nb₂O₅, SrTa₂O₆, LaLuO₃ and a bismuth borate.", "electronic_dielectric_constant": 2.7, "static_dielectric_constant": 6.85, "mean_born_charges_e": {"Al": 2.79, "B": 2.27, "O": -1.76}}, "run_times": ["r²SCAN+rVV10 relaxation, perturbation theory with a field and Allen–Feldman sums in our DFT code (100 atoms): 306 s on 16 vCPUs (AMD EPYC)."]}